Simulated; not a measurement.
{"formula": "NdPS", "space_group": "Pnma", "property": "orbital make-up of the electronic states", "method": {"name": "r²SCAN, with Löwdin's projections of the states", "program": "our DFT code", "known_error": "In our tests on 61 crystals, our DFT code and VASP agreed within 0.05 eV on a centre and 1 point on a share nine times in ten, but another choice of orbitals often changes a share by 10 to 60% of itself, and typically moves a centre by 0.1 eV, or by 0.3 for an early metal's d and 0.7 for a metal's p."}, "notes": ["Our DFT code projects the states on free atoms' orbitals, made orthogonal by Löwdin's method, and our own script averages over energy, so counts and shares are approximate.", "A shell's centre is the mean energy of the middle 80% of its filled states, over all its element's atoms, and its marks are the means around their 10% and 90% points. Its count includes its share of the bonds, so a formally empty shell has one too.", "Energies are from the valence-band top, and states are counted down to −17 eV. A shell may have gaps between its marks, so its centre is a mean and needn't be a level. Weight in a distant band can pull a mark far out, and the centre too.", "The shares of the highest filled and the lowest empty state are means over any states that are degenerate with them. Those within 0.3 eV can differ, since a flatter band nearby can outweigh that state.", "The rest of the states lies in shells that aren't named, such as most elements' outer s, or in no orbital, as between the atoms. Most metals' empty p shells aren't projected on, so their neighbours' counts and shares take in part of that weight.", "The d shell of Nd is wide enough to take in part of the neighbours' states, so its weight in the filled states can be too high.", "The remaining notes are on the crystal's structure and ground state.", "Nd is calculated as trivalent, with its 4f electrons held in the core, so their moment and levels are left out. Its PAW file is pslibrary's, regenerated with an added f projector that was set by agreement with VASP."], "caution": "The crystal's structure or ground state is in some doubt; see the notes after the results.", "structure": {"cell": {"a": 5.586, "b": 5.517, "c": 17.196}, "sites": [["Nd", "4c", 0.0164, 0.25, 0.148], ["Nd", "4c", 0.483, 0.25, 0.8626], ["P", "8d", 0.1949, 0.5451, 0.9972], ["S", "4c", 0.0124, 0.25, 0.3175], ["S", "4c", 0.4844, 0.25, 0.6894]], "relaxed_in": "r²SCAN", "starting_structure": "a calculated one from the Materials Project"}, "values": {"filled_shells": {"Nd 5d": {"electrons_per_atom": 1.9, "centre_eV": null, "lower_mark_eV": null, "upper_mark_eV": -0.9}, "P 3p": {"electrons_per_atom": 3.5, "centre_eV": null, "lower_mark_eV": null, "upper_mark_eV": -0.8}, "S 3p": {"electrons_per_atom": 4.7, "centre_eV": -2.63, "lower_mark_eV": -4.0, "upper_mark_eV": -1.4}}, "shares_within_0.3_eV_of_the_valence_band_top_percent": {"P 3p": 53, "Nd 5d": 32, "S 3p": 12, "the rest": 3}, "shares_within_0.3_eV_of_the_conduction_band_bottom_percent": {"Nd 5d": 83, "P 3p": 6, "S 3p": 2, "the rest": 10}, "shares_of_the_highest_filled_state_percent": {"P 3p": 55, "Nd 5d": 36, "S 3p": 7, "the rest": 2}, "shares_of_the_lowest_empty_state_percent": {"Nd 5d": 89, "P 3p": 1, "the rest": 9}}, "ground_state": {"method": "r²SCAN", "program": "our DFT code", "energy_above_hull_meV_per_atom": 0, "magnetic_order_without_4f_moments": "none"}, "notes_on_the_results": {"notes": ["Part of Nd 5d lies far down, among the s bands, which pull its lower mark down to −10.9 eV, and can pull its centre too, which comes out at −3.48 eV, so neither is given as a value.", "Part of P 3p lies far down, among the s bands, which pull its lower mark down to −8.0 eV, and can pull its centre too, which comes out at −3.27 eV, so neither is given as a value.", "The remaining notes are on the crystal's structure and ground state.", "Learned potentials relaxed some other structures of this formula and put them higher, and DFT didn't calculate them, so one may still be lower.", "In r²SCAN, a gap as narrow as this crystal's is often half the real one, or less."]}, "run_times": {"this_property": ["Our DFT code, r²SCAN single point with density of states (24 atoms, 108 k-points, 400-point k-mesh for the density of states): 71 s on 16 vCPUs (AMD EPYC)."]}}